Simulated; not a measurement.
{"material": "amorphous Si₀.₆Ca₀.₄O₁.₆ on GaP", "family": "amorphous insulators on silicon, germanium and other cubic channels", "design": {"channel": "GaP", "host": "Si", "guest": "Ca", "share": 0.4, "nitrogen": 0}, "what": "one cell of amorphous Si₀.₆Ca₀.₄O₁.₆", "formula": "Ca18O72Si27", "method": "Quenched from the melt with the learned potential PET-MAD, which also gave the vibrations, and relaxed with its cell in r²SCAN (our DFT code). The gap with vibrations is from one snapshot, so its difference from the gap at rest is noisy. A gap is at Γ. It passes over one filled level for every 20 anions, and up to as many empty ones that are spread over fewer than ten atoms. The optical permittivity is from r²SCAN in VASP.", "check_against_measurements": {"summary": "This method failed its check, against internal photoemission from one group on 12 channels and photoemission from seven groups on silicon. Between channels, a change in the insulator's conduction edge over the channel's valence edge was 0.68 eV off (root mean square), where 0.5 was allowed and predicting no change gives 0.70. A change of insulator was 0.69 eV off for electrons, against 0.64, and 0.87 for holes, against 0.92. Without silica, both were about twice as far off as predicting no change. Against internal photoemission, the conduction edges of insulators other than silica lay 0.5 eV too low on silicon, on average, and 0.5 eV too high on germanium. Barriers for holes were 0.7 eV too high on average, and Al₂O₃'s and HfO₂'s on silicon 0.9 to 2.3 eV too high. Nine of the alloy channels weren't compared, SiGe among them. The channel's gap, which the barrier for electrons subtracts, is unchecked, as are the density, the permittivity and the bonds.", "properties": {}}, "caveats": ["By our own rule, a cell is partly crystallised if its cations' strongest Bragg peak is over half a perfect crystal's. Glassy ones have 0.15 to 0.4 of it, and some lie between.", "The hybrid's gaps of these glasses can miss those of real films by about 2 eV either way. Silica's is 9.9 eV against a measured 8.9 (Afanas'ev and Stesmans, 2000)."], "quench_ps": 14.1, "partly_crystallised": false, "density_g_cm3": 2.57, "optical_permittivity_zz": 2.472, "gap_ev": {"r2scan": 4.808, "hse06": 5.885, "dielectric_dependent_pbe0": 8.131, "dielectric_dependent_pbe0_with_vibrations": 7.926}, "cations": {"Ca": {"anions_around": 5.556, "median_bond_angstrom": 2.361}, "Si": {"anions_around": 4.0, "median_bond_angstrom": 1.63}}, "largest_force_left_ev_angstrom": 0.022, "structure_from_learned_potential": {"lattice_angstrom": [[11.993, 0.0, 0.0], [0.0, 11.993, 0.0], [0.0, 0.0, 11.993]], "sites_fractional": [["O", 0.8077, 0.2201, 0.3087], ["Ca", 0.2718, 0.1214, 0.8974], ["O", 0.4682, 0.0743, 0.0765], ["O", 0.5254, 0.9581, 0.2401], ["Si", 0.9095, 0.7734, 0.0272], ["O", 0.7095, 0.2943, 0.8505], ["Si", 0.6404, 0.3467, 0.5141], ["Si", 0.6536, 0.4157, 0.874], ["Si", 0.6878, 0.2754, 0.2727], ["O", 0.3271, 0.5451, 0.4691], ["O", 0.1495, 0.6884, 0.1578], ["Ca", 0.4062, 0.3839, 0.421], ["O", 0.3089, 0.758, 0.9346], ["Si", 0.548, 0.8754, 0.3461], ["O", 0.3522, 0.0117, 0.4226], ["O", 0.1979, 0.5258, 0.6492], ["Ca", 0.226, 0.59, 0.0033], ["Si", 0.2345, 0.7588, 0.8183], ["O", 0.6599, 0.9596, 0.0666], ["Si", 0.3227, 0.1361, 0.3839], ["O", 0.9887, 0.5166, 0.7351], ["O", 0.5269, 0.4756, 0.1972], ["O", 0.4204, 0.8157, 0.3638], ["O", 0.7856, 0.0119, 0.2493], ["O", 0.6172, 0.3142, 0.3809], ["Si", 0.1184, 0.531, 0.7581], ["O", 0.7052, 0.5977, 0.1375], ["O", 0.9623, 0.7944, 0.6555], ["Si", 0.1228, 0.3101, 0.8678], ["O", 0.346, 0.4752, 0.0551], ["O", 0.393, 0.1137, 0.7585], ["Si", 0.2028, 0.5258, 0.5111], ["O", 0.1808, 0.2428, 0.7664], ["O", 0.1767, 0.2636, 0.9851], ["O", 0.6096, 0.1872, 0.2067], ["O", 0.7838, 0.9375, 0.6878], ["O", 0.8199, 0.0825, 0.4741], ["Ca", 0.1828, 0.3596, 0.1463], ["Si", 0.4137, 0.4133, 0.1488], ["O", 0.112, 0.0512, 0.1669], ["O", 0.1879, 0.1407, 0.3606], ["Si", 0.779, 0.5371, 0.4998], ["Si", 0.914, 0.124, 0.5737], ["Si", 0.061, 0.9263, 0.89], ["O", 0.3339, 0.3911, 0.2537], ["Ca", 0.0997, 0.8637, 0.2004], ["Ca", 0.6583, 0.0353, 0.5829], ["Si", 0.0484, 0.6011, 0.1599], ["O", 0.7698, 0.3979, 0.5222], ["O", 0.9385, 0.6742, 0.117], ["O", 0.96, 0.7463, 0.3745], ["O", 0.7315, 0.5201, 0.8309], ["Ca", 0.9794, 0.3555, 0.3928], ["O", 0.3413, 0.2233, 0.4825], ["O", 0.4727, 0.8451, 0.0573], ["Si", 0.3136, 0.8833, 0.4122], ["Ca", 0.5358, 0.2438, 0.7481], ["O", 0.1172, 0.6314, 0.473], ["O", 0.4493, 0.2883, 0.0989], ["O", 0.4238, 0.9326, 0.8723], ["O", 0.1541, 0.6499, 0.824], ["Ca", 0.6732, 0.6531, 0.9626], ["Ca", 0.0814, 0.8311, 0.5106], ["O", 0.9783, 0.0716, 0.3342], ["Ca", 0.7754, 0.0788, 0.8367], ["Si", 0.4709, 0.0053, 0.766], ["O", 0.0258, 0.839, 0.9928], ["O", 0.5963, 0.0541, 0.7742], ["O", 0.9953, 0.2191, 0.5253], ["O", 0.6299, 0.446, 0.0064], ["Si", 0.0865, 0.1295, 0.2709], ["O", 0.9508, 0.951, 0.8156], ["Si", 0.6504, 0.4776, 0.137], ["O", 0.0783, 0.4976, 0.0836], ["Si", 0.4793, 0.1766, 0.1674], ["Ca", 0.7814, 0.7045, 0.2713], ["O", 0.9807, 0.0036, 0.5994], ["O", 0.6232, 0.2367, 0.586], ["O", 0.8381, 0.7351, 0.9237], ["O", 0.8462, 0.0665, 0.0317], ["O", 0.9897, 0.2903, 0.8781], ["Si", 0.4021, 0.802, 0.6232], ["O", 0.8451, 0.8574, 0.1161], ["Ca", 0.0118, 0.1641, 0.0333], ["Ca", 0.8635, 0.6537, 0.7459], ["O", 0.2969, 0.8357, 0.5398], ["Ca", 0.1774, 0.2495, 0.5794], ["O", 0.1597, 0.4436, 0.8539], ["Ca", 0.5227, 0.6337, 0.4145], ["O", 0.8479, 0.1658, 0.6817], ["O", 0.1932, 0.8716, 0.3574], ["O", 0.0496, 0.2543, 0.2332], ["O", 0.7461, 0.6012, 0.6113], ["Si", 0.9138, 0.9148, 0.6862], ["O", 0.3951, 0.1632, 0.2718], ["O", 0.7126, 0.5747, 0.3916], ["Si", 0.4399, 0.8093, 0.9297], ["O", 0.9163, 0.5414, 0.4714], ["O", 0.6174, 0.7676, 0.311], ["O", 0.1459, 0.4092, 0.4717], ["O", 0.5261, 0.7251, 0.8759], ["Si", 0.0013, 0.6229, 0.4016], ["O", 0.463, 0.9184, 0.661], ["O", 0.5931, 0.9449, 0.4467], ["Ca", 0.8679, 0.3505, 0.7494], ["O", 0.0148, 0.5507, 0.2853], ["O", 0.5529, 0.4476, 0.5365], ["Ca", 0.569, 0.5728, 0.6909], ["O", 0.1124, 0.037, 0.9365], ["O", 0.3267, 0.7504, 0.7242], ["O", 0.5379, 0.4221, 0.8052], ["Si", 0.5309, 0.9556, 0.1082], ["O", 0.1557, 0.8666, 0.8109], ["Si", 0.8453, 0.092, 0.3405], ["Si", 0.7856, 0.9824, 0.1144], ["O", 0.7242, 0.3802, 0.1967], ["O", 0.4888, 0.7108, 0.5837]]}, "structure_after_r2scan": {"lattice_angstrom": [[11.661, -0.18, -0.073], [-0.18, 12.08, -0.146], [-0.073, -0.146, 12.075]], "sites_fractional": [["O", 0.8044, 0.2155, 0.3118], ["Ca", 0.2886, 0.1527, 0.9187], ["O", 0.4418, 0.0714, 0.0892], ["O", 0.5225, 0.9626, 0.2467], ["Si", 0.9169, 0.7829, 0.0288], ["O", 0.7036, 0.296, 0.836], ["Si", 0.637, 0.333, 0.508], ["Si", 0.6472, 0.4136, 0.8683], ["Si", 0.6865, 0.2728, 0.2694], ["O", 0.335, 0.5483, 0.4698], ["O", 0.1725, 0.6974, 0.1451], ["Ca", 0.3969, 0.3808, 0.4196], ["O", 0.3011, 0.7596, 0.9303], ["Si", 0.5512, 0.8716, 0.3409], ["O", 0.3592, 0.0107, 0.4291], ["O", 0.2079, 0.5196, 0.6517], ["Ca", 0.2278, 0.5861, 0.9896], ["Si", 0.2295, 0.76, 0.812], ["O", 0.6421, 0.9678, 0.0633], ["Si", 0.3263, 0.1344, 0.3992], ["O", 0.9861, 0.5069, 0.7165], ["O", 0.5311, 0.4658, 0.1916], ["O", 0.4187, 0.8138, 0.3614], ["O", 0.777, 0.0089, 0.2442], ["O", 0.6095, 0.3107, 0.3736], ["Si", 0.1167, 0.5279, 0.7514], ["O", 0.7179, 0.5881, 0.1365], ["O", 0.9635, 0.7983, 0.6614], ["Si", 0.1162, 0.3148, 0.8713], ["O", 0.3424, 0.4728, 0.0535], ["O", 0.3852, 0.1068, 0.7687], ["Si", 0.2086, 0.5252, 0.5142], ["O", 0.1881, 0.2504, 0.7777], ["O", 0.1652, 0.2807, 0.9934], ["O", 0.6042, 0.1877, 0.1971], ["O", 0.7806, 0.934, 0.6982], ["O", 0.8194, 0.0748, 0.4701], ["Ca", 0.163, 0.3824, 0.1546], ["Si", 0.4076, 0.4114, 0.1472], ["O", 0.1282, 0.0602, 0.17], ["O", 0.188, 0.1376, 0.3754], ["Si", 0.778, 0.5285, 0.4926], ["Si", 0.9123, 0.1188, 0.5728], ["Si", 0.0719, 0.9359, 0.8911], ["O", 0.327, 0.3988, 0.2529], ["Ca", 0.1816, 0.8806, 0.1631], ["Ca", 0.6576, 0.0266, 0.5877], ["Si", 0.0592, 0.6208, 0.1568], ["O", 0.7691, 0.3898, 0.5127], ["O", 0.9495, 0.7005, 0.1302], ["O", 0.95, 0.7368, 0.393], ["O", 0.7233, 0.5214, 0.8264], ["Ca", 0.9772, 0.3448, 0.402], ["O", 0.3487, 0.2209, 0.4999], ["O", 0.4427, 0.8511, 0.0705], ["Si", 0.3142, 0.8828, 0.4138], ["Ca", 0.5254, 0.2436, 0.7285], ["O", 0.1199, 0.627, 0.482], ["O", 0.4286, 0.2814, 0.1008], ["O", 0.4376, 0.9292, 0.8783], ["O", 0.1431, 0.6519, 0.8136], ["Ca", 0.683, 0.6483, 0.9661], ["Ca", 0.0715, 0.8385, 0.5058], ["O", 0.977, 0.0713, 0.3287], ["Ca", 0.7757, 0.0909, 0.8389], ["Si", 0.4701, 0.005, 0.7721], ["O", 0.0344, 0.8549, 0.9962], ["O", 0.596, 0.0635, 0.773], ["O", 0.9978, 0.2157, 0.5316], ["O", 0.6347, 0.435, 0.0032], ["Si", 0.0918, 0.131, 0.2759], ["O", 0.9586, 0.9635, 0.8192], ["Si", 0.6576, 0.4689, 0.1333], ["O", 0.069, 0.5167, 0.0746], ["Si", 0.4663, 0.1784, 0.1739], ["Ca", 0.7837, 0.7023, 0.2742], ["O", 0.9792, 0.0022, 0.6015], ["O", 0.6245, 0.2214, 0.5734], ["O", 0.8568, 0.7244, 0.9239], ["O", 0.8406, 0.0711, 0.0333], ["O", 0.9807, 0.2841, 0.8708], ["Si", 0.4032, 0.8006, 0.6228], ["O", 0.8274, 0.86, 0.0976], ["Ca", 0.0163, 0.1599, 0.0375], ["Ca", 0.8695, 0.6508, 0.7439], ["O", 0.2967, 0.8334, 0.5379], ["Ca", 0.1816, 0.2521, 0.5922], ["O", 0.1506, 0.4491, 0.8537], ["Ca", 0.5147, 0.6392, 0.4092], ["O", 0.8407, 0.1603, 0.6764], ["O", 0.1933, 0.8734, 0.3512], ["O", 0.0537, 0.2543, 0.2423], ["O", 0.7525, 0.5893, 0.6075], ["Si", 0.914, 0.9168, 0.6934], ["O", 0.3956, 0.172, 0.288], ["O", 0.7032, 0.5714, 0.392], ["Si", 0.4367, 0.8104, 0.9391], ["O", 0.9166, 0.5265, 0.4538], ["O", 0.6129, 0.7649, 0.2932], ["O", 0.1548, 0.4051, 0.473], ["O", 0.5269, 0.7239, 0.9011], ["Si", 0.0055, 0.6192, 0.4022], ["O", 0.4636, 0.9187, 0.6645], ["O", 0.6048, 0.9297, 0.4466], ["Ca", 0.8633, 0.3458, 0.7372], ["O", 0.0364, 0.5663, 0.2803], ["O", 0.5478, 0.4269, 0.5442], ["Ca", 0.5677, 0.5618, 0.6839], ["O", 0.1346, 0.0425, 0.9426], ["O", 0.3254, 0.7482, 0.7213], ["O", 0.5253, 0.4175, 0.8035], ["Si", 0.5153, 0.9598, 0.1155], ["O", 0.1573, 0.87, 0.8078], ["Si", 0.8412, 0.0877, 0.3377], ["Si", 0.775, 0.9841, 0.1087], ["O", 0.7313, 0.3748, 0.196], ["O", 0.4924, 0.7113, 0.5844]]}, "run_times": ["r²SCAN and HSE06 on the channel's crystal in our DFT code (8 atoms): 15 s on 16 vCPUs (AMD EPYC).", "melt, quench and vibrations of the glass with PET-MAD, 6 runs (117 atoms): 1,856 to 2,880 s each on 4 vCPUs (AMD EPYC).", "r²SCAN relaxation of the glass in our DFT code, 6 runs (117 atoms): 149 to 402 s each on 16 vCPUs (AMD EPYC).", "levels of the glass in our DFT code, once with HSE06 and twice with dielectric-dependent PBE0, 6 runs (117 atoms): 276 to 575 s each on 16 vCPUs (AMD EPYC).", "melt and quench of the insulator on the channel with PET-MAD, 10 runs (230 atoms): 533 to 1,181 s each on 16 vCPUs (AMD EPYC, Intel Xeon).", "r²SCAN relaxation of the stack in our DFT code, 10 runs (230 atoms): 179 to 466 s each on 16 vCPUs (Intel Xeon)."]}